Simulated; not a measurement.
{"formula": "HfO(SO4)", "space_group": "Pnma", "property": "band gap under pressure", "method": {"name": "r²SCAN, from cells of slightly less and more volume with the shape and atoms relaxed, at 0 K", "program": "dft", "known_error": "In our tests of r²SCAN on nine mostly stiff crystals without moments, the gap's dE/d ln V was on average 1.0 eV from the measured one and its dE/dP 7 meV per GPa, though a soft crystal's error per GPa can be many times that."}, "notes": ["The slopes leave out spin–orbit coupling, which can change them.", "The remaining notes are on the crystal's structure and ground state.", "The gap in r²SCAN is typically 20 to 30% too narrow, by our tests."], "caution": "Some of these results are doubtful; see the notes after them.", "values": {"gap_slope_with_pressure_meV_per_GPa": null, "gap_slope_with_log_volume_eV": null, "least_direct_gap_slope_with_log_volume_eV": null, "hydrostatic_bulk_modulus_GPa": 113}, "structure": {"cell": {"a": 11.591, "b": 5.527, "c": 6.923}, "sites": [["Hf", "4c", 0.0606, 0.25, 0.1619], ["S", "4c", 0.3461, 0.25, 0.9737], ["O", "4a", 0, 0, 0], ["O", "4c", 0.2247, 0.25, 0.037], ["O", "4c", 0.4191, 0.25, 0.1483], ["O", "8d", 0.1323, 0.5304, 0.3617]], "relaxed_in": "r²SCAN", "starting_structure": "a guess, made by putting other elements into another crystal's structure, and relaxing or resizing it with learned potentials"}, "ground_state": {"method": "r²SCAN", "program": "dft", "energy_above_hull_meV_per_atom": 8, "band_gap_eV": 4.82, "band_gap_with_spin_orbit_eV": 4.75, "magnetic_order": "none"}, "notes_on_the_results": {"notes": ["With 2% less and more volume (steps of 0.02 in ln V), and the shape and atoms relaxed, the pressure changes by +2.31 and −2.23 GPa, which is a bulk modulus of 113 GPa. Each 1% of volume changes a by 0.22%, b by 0.43% and c by 0.35%.", "The r²SCAN gap changes by −13 meV when squeezed and by −2 meV when stretched. Those make no single slope. The squeezed side alone gives a dE/d ln V of 0.65 eV and the stretched side −0.08, and neither counts as a result.", "The least direct gap changes by −13 meV when squeezed and by −2 meV when stretched. Those make no single slope. The squeezed side alone gives a dE/d ln V of 0.65 eV and the stretched side −0.08, and neither counts as a result.", "Its elastic constants didn't settle whether the structure is mechanically stable, and these results are for it with its symmetry kept."]}, "run_times": {"this_property": ["r²SCAN relaxation in a fixed cell, 6 runs (28 atoms, 80 k-points): from 25 s (4 steps) to 43 s (6 steps) on 16 vCPUs (AMD EPYC), summing to 3.2 min.", "r²SCAN single point with band energies, 3 runs (28 atoms, 24 k-points, bands at 28 k-points): 11 to 12 s each on 16 vCPUs (AMD EPYC), summing to 34 s.", "Together these used 61 vCPU-minutes."]}}